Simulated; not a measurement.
{"formula": "Cs2Ce2TeS3", "space_group": "P3m1", "property": "relaxed structure and formation energy", "method": {"name": "r²SCAN+rVV10", "program": "dft"}, "notes": ["A learned potential took the relaxation's first steps, and DFT finished it. No distortion of lower symmetry was looked for, except any that an order of spins or orbitals brings, so the crystal may be unstable against one.", "The values with spin–orbit coupling rest on a further run, with no atom moved and the spins started along c. All the others leave it out.", "The hull is built from a list of measured and predicted phases of these elements, in the same method. Most of those were relaxed by a learned potential and then loosely by DFT, which in a few left the potential's cell as it was.", "A label such as Cs1 counts that element's sites, in the structure's order.", "The formation energy is relative to bcc Cs, fcc Ce, trigonal Te and orthorhombic S₈.", "Our list of phases has no other structure of this formula, so none was compared.", "r²SCAN leaves the 4f electron of trivalent Ce at the Fermi level, which can make an insulator a metal. A partly filled 4f shell has several states in r²SCAN, and a calculation can end in one that is up to 0.1 eV per atom above the lowest.", "Beside the open 4f shell of trivalent Ce, Eu or Yb, the gap in r²SCAN+rVV10 usually opens at the 4f levels, and was 4 to 8 times too narrow in our tests on five oxides.", "r²SCAN+rVV10 can choose the wrong magnetic order, or give one to a crystal that really has none.", "The moment on Ce is the spin alone, without the orbital moment, which opposes the spin and is usually larger."], "caution": "Some of these results are doubtful; see the notes after them.", "values": {"formation_energy_eV_per_atom": -1.998, "energy_above_hull_meV_per_atom": 20, "cohesive_energy_eV_per_atom": 4.75, "band_gap_eV": 0.69, "gap_is_direct": false, "least_direct_gap_eV": 0.71, "density_g_per_cm3": 4.74, "volume_Å3_per_atom": 33.72, "magnetic_order": "ferromagnetic", "kind_of_order_is_decided_in_this_method": false, "net_moment_μB_per_formula_unit": 2.0, "formation_energy_with_spin_orbit_eV_per_atom": -1.995, "band_gap_with_spin_orbit_eV": 0.64, "dimensions_of_bonding": 3, "is_polar": true, "nearest_neighbours_Å": {"Ce–S": 2.89, "Ce–Te": 3.17, "Cs–S": 3.52}, "neighbours": {"Cs1": "6 S (3 at 3.52 and 3 at 3.54 Å) [CsS₆ trigonal prism]", "Cs2": "3 S at 3.54 Å and 3 Te at 3.72 Å [CsS₃Te₃ trigonal prism]", "Ce1": "6 S (3 at 2.90 and 3 at 2.91 Å) [CeS₆ octahedron, angles 83 to 97°]", "Ce2": "3 S at 2.89 Å and 3 Te at 3.17 Å [CeS₃Te₃ octahedron, angles 87 to 98°]", "Te": "3 Ce at 3.17 Å and 3 Cs at 3.72 Å", "S1, S2 and S3": "3 Ce at 2.89 to 2.91 Å and 3 Cs at 3.52 to 3.54 Å"}, "lowest_mixture_of_other_formulas": [{"formula": "CsCeS2", "space_group": "P6_3/mmc", "share_of_atoms": 0.75, "formation_energy_eV_per_atom": -2.132, "structure_is_by_analogy": true}, {"formula": "CsCeTe2", "space_group": "R-3m", "share_of_atoms": 0.25, "formation_energy_eV_per_atom": -1.679, "structure_is_by_analogy": true}], "energy_above_that_mixture_meV_per_atom": 20}, "structure": {"cell": {"a": 4.345, "c": 16.504}, "sites": [["Cs", "1a", 0, 0, 0], ["Cs", "1b", "1/3", "2/3", 0.4781], ["Ce", "1c", "2/3", "1/3", 0.2387], ["Ce", "1c", "2/3", "1/3", 0.7617], ["Te", "1a", 0, 0, 0.6447], ["S", "1a", 0, 0, 0.327], ["S", "1b", "1/3", "2/3", 0.1494], ["S", "1b", "1/3", "2/3", 0.8484]], "relaxed_in": "r²SCAN+rVV10", "before_relaxation": {"source": "a calculated one from the Open Quantum Materials Database", "space_group": "P3m1", "cell": {"a": 4.396, "c": 16.659}, "sites": [["Cs", "1a", 0, 0, 0], ["Cs", "1b", "1/3", "2/3", 0.4781], ["Ce", "1c", "2/3", "1/3", 0.239], ["Ce", "1c", "2/3", "1/3", 0.7607], ["Te", "1a", 0, 0, 0.6431], ["S", "1a", 0, 0, 0.328], ["S", "1b", "1/3", "2/3", 0.1483], ["S", "1b", "1/3", "2/3", 0.8483]]}}, "notes_on_the_results": {"notes": ["A run with spin–orbit coupling can settle in several states, so it was started both afresh and from the saved density of a run without the coupling. The start from the density gives the values with the coupling, since it ended 129 meV per Ce atom below the fresh start, which had no gap, or one under 0.05 eV. These starts can't rule out a still lower state. Each run that read the density was on the DFT code, and its time includes a repeat of the run that saved it.", "Another state ties with parallel spins, which are shown by convention.", "The lowest orders that were compared lie within 1 meV per magnetic atom of each other, so in this method the crystal would order only below about 10 K, if at all, unless other pairs of spins couple more strongly.", "Through its 6 S, Ce1 shares edges with 6 Ce. Through its 3 Te and 3 S, Ce2 shares edges with 6 Ce. That count leaves out Cs.", "The magnetic order is undecided, since the lowest states are too close to rank with confidence.", "The gap depends on the order: in r²SCAN+rVV10 and on the same k-points, another state, with opposed spins and no net moment, has a gap that is 0.08 eV wider.", "The band gap is indirect, from K to M. Both edges of the gap belong to the majority spin. The least direct gap within one spin lies at M."], "on_the_method": {"known_error": "On compounds with a large volume per atom in our tests, it missed measured formation enthalpies by 0.06 eV per atom and volumes by 1.7% on average. Its competing phases and elements may have used any of our builds. Put on one zero, their energies agreed within 0.13 meV per atom in nine of ten, but about one magnetic run in fifty ended in another state."}}, "run_times": {"relaxation_and_ground_state": ["The learned potential PET-MAD, first guess at the structure, which DFT may not use (8 atoms): 11 s on 4 vCPUs (Intel Xeon).", "r²SCAN+rVV10 single point, 6 runs (spin-polarised): from 36 s (8 atoms, 72 k-points, light settings) to 2.4 min (16 atoms, 36 k-points, light settings) on 4 vCPUs, summing to 8.3 min.", "r²SCAN+rVV10 single point, 11 runs (spin-polarised): from 40 s (16 atoms, 36 k-points, light settings) to 38 min (32 atoms, 24 k-points, light settings) on 16 vCPUs (Intel Xeon), summing to 72 min.", "r²SCAN+rVV10 relaxation (8 atoms, 225 k-points, spin-polarised, 6 steps): 2.7 min on 16 vCPUs (Intel Xeon).", "r²SCAN+rVV10 single point (8 atoms, 72 k-points, light settings): 6 s on 4 vCPUs (AMD EPYC).", "r²SCAN+rVV10 single point with band energies, 2 runs (8 atoms, 288 k-points, spin-polarised): 89 s (bands at 70 k-points) and 95 s (bands at 12 k-points) on 16 vCPUs (Intel Xeon).", "r²SCAN+rVV10 single point with band energies (8 atoms, 72 k-points, bands at 14 k-points, spin-polarised): 73 s on 4 vCPUs (AMD EPYC).", "r²SCAN+rVV10+SOC single point with band energies (8 atoms, 72 k-points, bands at 14 k-points): 3.2 min on 16 vCPUs (Intel Xeon).", "r²SCAN+rVV10+SOC single point with band energies (8 atoms, 72 k-points, bands at 14 k-points): 6.2 min on 4 vCPUs (Intel Xeon).", "Together these used 23 vCPU-hours."]}}